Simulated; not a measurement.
{"formula": "CdAlSbTe", "space_group": "R3m", "property": "point defect", "of": {"defect": "In on Cd's site"}, "method": {"name": "r²SCAN+rVV10 supercell at one k-point, searched from several starting structures in PBEsol, corrected for its size, and set against HSE06's band edges", "program": "VASP 6.6.1, with our DFT code for the band edges and the permittivity, and pydefect 0.10.1 for the correction", "known_error": "Twenty donors' levels were 0.15 eV from measured ones on average, but the seven deeper than 0.1 eV were 0.4 off and the worst 1.4; formation energies were 0.5 eV off for Schottky and Frenkel pairs, nearly all in halides, and a like calculation of neutral oxygen vacancies was 0.8 eV off."}, "notes": ["Charges from +1 to −1 were calculated, in a supercell of 48 atoms whose images lie 11.8 Å apart. There, at one mean-value k-point, away from Γ, VASP relaxed twelve defect structures with PBEsol, and then, with r²SCAN+rVV10, the best at each charge that the defect held. A relaxation stops, often at its first step in the second functional, once it is predicted to gain under 4 meV more in the first or 8 meV in the second, and that gain is counted. One that runs out of steps may have up to 50 meV left. The size correction (after Kumagai and Oba) uses a static permittivity of 11.0 to 11.6 by axis.", "Only the nearest neighbours are listed, so longer bonds may be left out.", "The remaining notes are on the crystal's structure and ground state.", "The gap in r²SCAN+rVV10 is typically 20 to 30% too narrow, by our tests.", "With spin–orbit coupling a gap in r²SCAN+rVV10 is usually too narrow, so it needn't be nearer the real one than the gap without."], "caution": "Some of these results are doubtful; see the notes after them.", "values": {"host_band_gap_eV": 1.78, "stable_charges": [1, -1], "further_charges_may_be_stable": true, "transition_levels": [{"charges": "+1/-1", "above_valence_band_eV": 1.51, "below_conduction_band_eV": 0.27}], "formation_energy_with_fermi_level_at_valence_band_top_eV": {"+1": -0.59, "-1": 2.43}, "formation_energy_with_fermi_level_in_mid_gap_eV": 0.3, "growth_for_these_energies": {"favours_the_defect": "most", "chemical_potentials_from_elements_at_0_K_eV": {"In": 0.0, "Cd": -0.13}, "in_equilibrium_with": ["the phases into which the crystal would decompose, in its place", "elemental In", "solid AlSb from the Materials Project", "solid CdTe from the Materials Project", "solid CdAl₂Te₄ from the Materials Project", "solid InAlSb₂ from Alexandria"]}}, "structure": {"cell": {"a": 4.44, "c": 22.177}, "sites": [["Cd", "3a", 0, 0, 0], ["Al", "3a", 0, 0, 0.4946], ["Sb", "3a", 0, 0, 0.1249], ["Te", "3a", 0, 0, 0.614]], "relaxed_in": "r²SCAN+rVV10", "starting_structure": "a calculated one from the Materials Project"}, "ground_state": {"method": "r²SCAN+rVV10", "program": "our DFT code", "energy_above_hull_meV_per_atom": 15, "magnetic_order": "none"}, "notes_on_the_results": {"notes": ["Aligned by the mean electrostatic potential, HSE06's valence-band top lies 0.21 eV below r²SCAN+rVV10's, and its conduction-band bottom 0.08 eV above r²SCAN+rVV10's, whose gap is 1.49 eV with the supercell's settings. These values leave out spin–orbit coupling, which narrows the ground state's gap by 0.23 eV. Unless it is said below, a deep level stays put while those edges move, so its depth changes by that edge's shift.", "The level (+1/−1) takes more than one electron at once, but there the charge 0 lies 0.05 eV higher with its electron self-trapped (and its self-interaction taken out), so near that a negative U isn't shown.", "At a charge of +1, it has 3 Te at 2.80 Å and 1 Sb at 2.81 Å, where Cd had 1 Sb at 2.77 Å and 3 Te at 2.82 Å. At a charge of −1, it has 1 Sb at 2.98 Å, 2 Te at 3.00 Å, 1 Al at 3.11 Å and 2 Cd at 3.16 Å, where Cd had 1 Sb at 2.77 Å and 3 Te at 2.82 Å (of which 1 Te is now 4.22 Å away), and lies 1.9 Å off the site.", "These energies put the crystal 15 meV per atom above its competing phases of other formulas, which is within the functional's error, so it is taken as level with them, which narrows the chemical potentials' range or fixes them.", "The following capture's numbers are only for information, and aren't settled, since one of its two states is never stable. At a charge of 0 the defect can capture a hole from the valence-band top, which frees 1.56 eV. The atoms then move, by 5.0 amu^½ Å in mass-weighted distance, and give 0.29 eV to phonons, so the emission peaks at 1.27 eV. Of that relaxation, 0.04 eV is the correction for the cell's size, mostly for the ions' polarisation beyond it. The motion and its forces are only those within the cell. By the forces that set off that motion, the phonons' mean energy is 19 meV, and so the Huang–Rhys factor is 15. That makes the band 0.17 eV wide at half its height in the cold, and 0.29 eV at 300 K. The two states' parabolas cross 1.4 eV up, which is the classical barrier to capture without light. Any error in HSE06's gap passes into these energies. This capture is at the level (+1/0), 1.56 eV above the valence-band top and 0.22 eV below the conduction-band bottom. That isn't among the levels above, since the state at a charge of 0 misses being stable by 0.05 eV where it comes nearest. In that state the electron traps itself. 34% of its orbital is on one In, with 17% on one Sb and 28% in all on three Te nearby. The In's 3 bonds to Te, of 2.80 Å, lengthen by 0.11 Å, and its bond to Sb, of 2.81 Å, lengthens by 0.12 Å.", "With the Fermi level at the valence-band top, the formation energy is 0.97 eV at a charge of 0. By these runs that charge is never stable.", "With the Fermi level less than 0.59 eV above the valence-band top its energy is below zero, so it would form until it had pushed the Fermi level back."]}, "run_times": {"this_property": ["Our DFT code, r²SCAN single point, 2 runs (4 atoms): 2 s (75 k-points) and 7 s (338 k-points) on 4 vCPUs.", "Our DFT code, r²SCAN single point with band energies, 3 runs (4 atoms): from 3 s (75 k-points, bands at 3 k-points) to 14 s (196 k-points, bands at 4 k-points) on 4 vCPUs (AMD EPYC), summing to 23 s.", "Our DFT code, HSE06 single point with band energies (4 atoms, 75 k-points, bands at 1 k-point): 25 s on 16 vCPUs (AMD EPYC).", "Our DFT code, r²SCAN DFPT Γ-point phonons, permittivity and Born charges with their ground state (4 atoms, 108 k-points, 432-point k-mesh for the density and further k-points of its own for the field's response): 3.5 min on 4 vCPUs (Intel Xeon).", "pydefect, finite-size charge corrections, 15 runs: 2 to 3 s each on 4 vCPUs, summing to 31 s.", "Its runs, timed or not, include those on the perfect crystal, and any on an element, but not those behind its hull of competing phases."]}}